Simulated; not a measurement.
{"material": "amorphous Nb₀.₅Sc₀.₅O₁.₂₂N₀.₅₂ on GaN", "family": "amorphous insulators on GaN and silicon carbide", "design": {"channel": "GaN", "host": "Sc", "guest": "Nb", "share": 0.5, "nitrogen": 0.3}, "what": "one periodic stack of amorphous Nb₀.₅Sc₀.₅O₁.₂₂N₀.₅₂ and GaN(0001), with two interfaces", "formula": "Ga120Nb21Sc21H18N144O57", "method": "Quenched from the melt with the learned potential PET-MAD, and partly relaxed in r²SCAN with the channel's inner planes held. The barriers use this stack's line-up, HSE06 edges for the channel, and dielectric-dependent PBE0 edges for the vibrating glass. The channel is two mirrored halves, whose backs are capped with hydrogen and face each other across a gap.", "check_against_measurements": {"summary": "Barriers for holes were compared with 18 photoemission values from three groups, mostly of simple oxides on GaN. A change of insulator within one group's values was 0.63 eV off, against 1.03 eV for predicting no change, but among the metal oxides alone it was hardly better than predicting no change. Barriers for electrons failed the same check (1.6 eV off, no better than no change), and oxynitrides, the interface's own dipole and the other properties are unchecked.", "properties": {"barrier for holes": {"bar": "missed, with an error in a change of 0.63 eV, where 0.5 was allowed and predicting no change gives 1.03", "least_change_taken_as_resolved": "0.65 eV"}}, "failed": {"barrier for electrons": "an error in a change of 1.63 eV, against a bar of 0.50 and 1.60 for predicting no change"}}, "caveats": ["The hybrid's gaps of these glasses can miss those of real films by about 2 eV either way. Silica's is 9.9 eV against a measured 8.9 (Afanas'ev and Stesmans, 2000), and MgO's barriers on GaN are 2.3 eV for holes and 0.1 for electrons, against a measured 1.2 and 2.8 (Supardan and colleagues, 2019)."], "caution": "Some of these results are doubtful; see the notes after them.", "quench_ps": 13.8, "barriers_ev": {"electrons": 0.946, "holes": -0.439}, "r2scan_gap_at_one_k_point_ev": 1.801, "largest_force_left_ev_angstrom": 0.119, "structure_from_learned_potential": {"lattice_angstrom": [[9.567, 5.524, 0.0], [-9.567, 5.524, 0.0], [0.0, 0.0, 46.743]], "sites_fractional": [["Ga", 0.0014, 0.4999, 0.5992], ["Ga", 0.1686, 0.8314, 0.6008], ["Ga", 0.0049, 0.0001, 0.5997], ["Ga", 0.1685, 0.3333, 0.5995], ["Ga", 0.3347, 0.6643, 0.6004], ["Ga", 0.3353, 0.167, 0.5999], ["Ga", 0.501, 0.4997, 0.6007], ["Ga", 0.6679, 0.8304, 0.5993], ["Ga", 0.4996, 0.9986, 0.6005], ["Ga", 0.6657, 0.3319, 0.6011], ["Ga", 0.8354, 0.6681, 0.6011], ["Ga", 0.8345, 0.1672, 0.5992], ["N", 0.1686, 0.6652, 0.5865], ["N", 0.3345, 0.9992, 0.5868], ["N", 0.1683, 0.1669, 0.5859], ["N", 0.3353, 0.4997, 0.5866], ["N", 0.5015, 0.8329, 0.587], ["N", 0.5022, 0.3346, 0.5864], ["N", 0.6684, 0.6648, 0.5862], ["N", 0.8354, 1.0, 0.587], ["N", 0.6662, 0.1651, 0.5872], ["N", 0.8328, 0.4996, 0.5878], ["N", 0.0023, 0.832, 0.5867], ["N", 0.0004, 0.3322, 0.5859], ["Ga", 0.1671, 0.6667, 0.5446], ["Ga", 0.3334, 0.9999, 0.5448], ["Ga", 0.167, 0.1667, 0.5444], ["Ga", 0.3339, 0.5001, 0.5447], ["Ga", 0.5001, 0.8333, 0.5448], ["Ga", 0.5004, 0.3338, 0.5448], ["Ga", 0.667, 0.6661, 0.5446], ["Ga", 0.8339, 0.0, 0.5447], ["Ga", 0.6663, 0.1666, 0.5448], ["Ga", 0.8329, 0.5, 0.5451], ["Ga", 0.0003, 0.8329, 0.5448], ["Ga", 0.0002, 0.3332, 0.5443], ["N", 0.0, 0.5, 0.531], ["N", 0.1667, 0.8333, 0.531], ["N", 0.0, 0.0, 0.531], ["N", 0.1667, 0.3333, 0.531], ["N", 0.3333, 0.6667, 0.531], ["N", 0.3333, 0.1667, 0.531], ["N", 0.5, 0.5, 0.531], ["N", 0.6667, 0.8333, 0.531], ["N", 0.5, 0.0, 0.531], ["N", 0.6667, 0.3333, 0.531], ["N", 0.8333, 0.6667, 0.531], ["N", 0.8333, 0.1667, 0.531], ["Ga", 0.0, 0.5, 0.4891], ["Ga", 0.1667, 0.8333, 0.4891], ["Ga", 0.0, 0.0, 0.4891], ["Ga", 0.1667, 0.3333, 0.4891], ["Ga", 0.3333, 0.6667, 0.4891], ["Ga", 0.3333, 0.1667, 0.4891], ["Ga", 0.5, 0.5, 0.4891], ["Ga", 0.6667, 0.8333, 0.4891], ["Ga", 0.5, 0.0, 0.4891], ["Ga", 0.6667, 0.3333, 0.4891], ["Ga", 0.8333, 0.6667, 0.4891], ["Ga", 0.8333, 0.1667, 0.4891], ["N", 0.1667, 0.6667, 0.4754], ["N", 0.3333, 1.0, 0.4754], ["N", 0.1667, 0.1667, 0.4754], ["N", 0.3333, 0.5, 0.4754], ["N", 0.5, 0.8333, 0.4754], ["N", 0.5, 0.3333, 0.4754], ["N", 0.6667, 0.6667, 0.4754], ["N", 0.8333, 1.0, 0.4754], ["N", 0.6667, 0.1667, 0.4754], ["N", 0.8333, 0.5, 0.4754], ["N", 0.0, 0.8333, 0.4754], ["N", 1.0, 0.3333, 0.4754], ["Ga", 0.1667, 0.6667, 0.4336], ["Ga", 0.3333, 1.0, 0.4336], ["Ga", 0.1667, 0.1667, 0.4336], ["Ga", 0.3333, 0.5, 0.4336], ["Ga", 0.5, 0.8333, 0.4336], ["Ga", 0.5, 0.3333, 0.4336], ["Ga", 0.6667, 0.6667, 0.4336], ["Ga", 0.8333, 1.0, 0.4336], ["Ga", 0.6667, 0.1667, 0.4336], ["Ga", 0.8333, 0.5, 0.4336], ["Ga", 0.0, 0.8333, 0.4336], ["Ga", 1.0, 0.3333, 0.4336], ["N", 0.0, 0.5, 0.4199], ["N", 0.1667, 0.8333, 0.4199], ["N", 0.0, 0.0, 0.4199], ["N", 0.1667, 0.3333, 0.4199], ["N", 0.3333, 0.6667, 0.4199], ["N", 0.3333, 0.1667, 0.4199], ["N", 0.5, 0.5, 0.4199], ["N", 0.6667, 0.8333, 0.4199], ["N", 0.5, 0.0, 0.4199], ["N", 0.6667, 0.3333, 0.4199], ["N", 0.8333, 0.6667, 0.4199], ["N", 0.8333, 0.1667, 0.4199], ["Ga", 0.0, 0.5, 0.378], ["Ga", 0.1667, 0.8333, 0.378], ["Ga", 0.0, 0.0, 0.378], ["Ga", 0.1667, 0.3333, 0.378], ["Ga", 0.3333, 0.6667, 0.378], ["Ga", 0.3333, 0.1667, 0.378], ["Ga", 0.5, 0.5, 0.378], ["Ga", 0.6667, 0.8333, 0.378], ["Ga", 0.5, 0.0, 0.378], ["Ga", 0.6667, 0.3333, 0.378], ["Ga", 0.8333, 0.6667, 0.378], ["Ga", 0.8333, 0.1667, 0.378], ["N", 0.1667, 0.6667, 0.3643], ["N", 0.3333, 1.0, 0.3643], ["N", 0.1667, 0.1667, 0.3643], ["N", 0.3333, 0.5, 0.3643], ["N", 0.5, 0.8333, 0.3643], ["N", 0.5, 0.3333, 0.3643], ["N", 0.6667, 0.6667, 0.3643], ["N", 0.8333, 1.0, 0.3643], ["N", 0.6667, 0.1667, 0.3643], ["N", 0.8333, 0.5, 0.3643], ["N", 0.0, 0.8333, 0.3643], ["N", 1.0, 0.3333, 0.3643], ["H", 0.3333, 1.0, 0.3425], ["H", 0.1667, 0.1667, 0.3425], ["H", 0.3333, 0.5, 0.3425], ["H", 0.5, 0.8333, 0.3425], ["H", 0.6667, 0.6667, 0.3425], ["H", 0.6667, 0.1667, 0.3425], ["H", 0.8333, 0.5, 0.3425], ["H", 0.0, 0.8333, 0.3425], ["H", 1.0, 0.3333, 0.3425], ["Ga", 0.9965, 0.5039, 0.9983], ["Ga", 0.1657, 0.8389, 0.0068], ["Ga", 0.996, 0.0047, 0.9998], ["Ga", 0.1605, 0.3342, 0.9984], ["Ga", 0.3349, 0.6701, 0.0071], ["Ga", 0.3339, 0.1754, 0.9987], ["Ga", 0.5012, 0.5037, 0.0002], ["Ga", 0.669, 0.8383, 0.9996], ["Ga", 0.5019, 0.0062, 0.9994], ["Ga", 0.6642, 0.3377, 0.0003], ["Ga", 0.8261, 0.6672, 0.9981], ["Ga", 0.8339, 0.1717, 0.999], ["N", 0.1665, 0.6707, 0.0137], ["N", 0.3326, 0.0064, 0.0132], ["N", 0.1656, 0.1706, 0.0133], ["N", 0.3303, 0.5001, 0.0129], ["N", 0.5003, 0.8379, 0.0138], ["N", 0.4986, 0.3371, 0.0142], ["N", 0.6647, 0.6702, 0.0144], ["N", 0.8316, 0.0049, 0.0145], ["N", 0.6681, 0.1727, 0.0139], ["N", 0.8323, 0.5045, 0.0132], ["N", 0.9959, 0.8344, 0.0127], ["N", 0.9995, 0.3397, 0.0136], ["Ga", 0.1647, 0.6652, 0.057], ["Ga", 0.3355, 0.0031, 0.056], ["Ga", 0.1667, 0.1673, 0.055], ["Ga", 0.3329, 0.4974, 0.056], ["Ga", 0.5026, 0.8359, 0.0562], ["Ga", 0.5003, 0.3337, 0.0556], ["Ga", 0.6667, 0.6671, 0.0555], ["Ga", 0.8332, 0.0012, 0.0556], ["Ga", 0.6683, 0.1684, 0.0553], ["Ga", 0.8329, 0.5004, 0.055], ["Ga", 0.9968, 0.8332, 0.0558], ["Ga", 0.9996, 0.3335, 0.055], ["N", 0.0, 0.5, 0.0693], ["N", 0.1667, 0.8333, 0.0693], ["N", 0.0, 0.0, 0.0693], ["N", 0.1667, 0.3333, 0.0693], ["N", 0.3333, 0.6667, 0.0693], ["N", 0.3333, 0.1667, 0.0693], ["N", 0.5, 0.5, 0.0693], ["N", 0.6667, 0.8333, 0.0693], ["N", 0.5, 0.0, 0.0693], ["N", 0.6667, 0.3333, 0.0693], ["N", 0.8333, 0.6667, 0.0693], ["N", 0.8333, 0.1667, 0.0693], ["Ga", 0.0, 0.5, 0.1111], ["Ga", 0.1667, 0.8333, 0.1111], ["Ga", 0.0, 0.0, 0.1111], ["Ga", 0.1667, 0.3333, 0.1111], ["Ga", 0.3333, 0.6667, 0.1111], ["Ga", 0.3333, 0.1667, 0.1111], ["Ga", 0.5, 0.5, 0.1111], ["Ga", 0.6667, 0.8333, 0.1111], ["Ga", 0.5, 0.0, 0.1111], ["Ga", 0.6667, 0.3333, 0.1111], ["Ga", 0.8333, 0.6667, 0.1111], ["Ga", 0.8333, 0.1667, 0.1111], ["N", 0.1667, 0.6667, 0.1248], ["N", 0.3333, 1.0, 0.1248], ["N", 0.1667, 0.1667, 0.1248], ["N", 0.3333, 0.5, 0.1248], ["N", 0.5, 0.8333, 0.1248], ["N", 0.5, 0.3333, 0.1248], ["N", 0.6667, 0.6667, 0.1248], ["N", 0.8333, 1.0, 0.1248], ["N", 0.6667, 0.1667, 0.1248], ["N", 0.8333, 0.5, 0.1248], ["N", 0.0, 0.8333, 0.1248], ["N", 1.0, 0.3333, 0.1248], ["Ga", 0.1667, 0.6667, 0.1667], ["Ga", 0.3333, 1.0, 0.1667], ["Ga", 0.1667, 0.1667, 0.1667], ["Ga", 0.3333, 0.5, 0.1667], ["Ga", 0.5, 0.8333, 0.1667], ["Ga", 0.5, 0.3333, 0.1667], ["Ga", 0.6667, 0.6667, 0.1667], ["Ga", 0.8333, 1.0, 0.1667], ["Ga", 0.6667, 0.1667, 0.1667], ["Ga", 0.8333, 0.5, 0.1667], ["Ga", 0.0, 0.8333, 0.1667], ["Ga", 1.0, 0.3333, 0.1667], ["N", 0.0, 0.5, 0.1804], ["N", 0.1667, 0.8333, 0.1804], ["N", 0.0, 0.0, 0.1804], ["N", 0.1667, 0.3333, 0.1804], ["N", 0.3333, 0.6667, 0.1804], ["N", 0.3333, 0.1667, 0.1804], ["N", 0.5, 0.5, 0.1804], ["N", 0.6667, 0.8333, 0.1804], ["N", 0.5, 0.0, 0.1804], ["N", 0.6667, 0.3333, 0.1804], ["N", 0.8333, 0.6667, 0.1804], ["N", 0.8333, 0.1667, 0.1804], ["Ga", 0.0, 0.5, 0.2222], ["Ga", 0.1667, 0.8333, 0.2222], ["Ga", 0.0, 0.0, 0.2222], ["Ga", 0.1667, 0.3333, 0.2222], ["Ga", 0.3333, 0.6667, 0.2222], ["Ga", 0.3333, 0.1667, 0.2222], ["Ga", 0.5, 0.5, 0.2222], ["Ga", 0.6667, 0.8333, 0.2222], ["Ga", 0.5, 0.0, 0.2222], ["Ga", 0.6667, 0.3333, 0.2222], ["Ga", 0.8333, 0.6667, 0.2222], ["Ga", 0.8333, 0.1667, 0.2222], ["N", 0.1667, 0.6667, 0.2359], ["N", 0.3333, 1.0, 0.2359], ["N", 0.1667, 0.1667, 0.2359], ["N", 0.3333, 0.5, 0.2359], ["N", 0.5, 0.8333, 0.2359], ["N", 0.5, 0.3333, 0.2359], ["N", 0.6667, 0.6667, 0.2359], ["N", 0.8333, 1.0, 0.2359], ["N", 0.6667, 0.1667, 0.2359], ["N", 0.8333, 0.5, 0.2359], ["N", 0.0, 0.8333, 0.2359], ["N", 1.0, 0.3333, 0.2359], ["H", 0.3333, 1.0, 0.2578], ["H", 0.1667, 0.1667, 0.2578], ["H", 0.3333, 0.5, 0.2578], ["H", 0.5, 0.8333, 0.2578], ["H", 0.6667, 0.6667, 0.2578], ["H", 0.6667, 0.1667, 0.2578], ["H", 0.8333, 0.5, 0.2578], ["H", 0.0, 0.8333, 0.2578], ["H", 1.0, 0.3333, 0.2578], ["O", 0.8329, 0.1687, 0.6404], ["O", 0.7458, 0.2043, 0.8572], ["O", 0.681, 0.9955, 0.6871], ["Nb", 0.008, 0.3416, 0.6603], ["N", 0.9761, 0.0905, 0.9099], ["N", 0.5126, 0.1988, 0.9102], ["Sc", 0.0182, 0.8365, 0.6653], ["Nb", 0.5045, 0.3338, 0.9317], ["N", 0.3415, 0.3366, 0.6853], ["Sc", 0.8368, 0.9967, 0.6611], ["Sc", 0.2648, 0.7615, 0.7284], ["N", 0.6804, 0.836, 0.9599], ["Nb", 0.8234, 0.0161, 0.9358], ["Nb", 0.6689, 0.5226, 0.8661], ["N", 0.0053, 0.5247, 0.9582], ["O", 0.0241, 0.9265, 0.858], ["O", 0.482, 0.3478, 0.8622], ["Nb", 0.6259, 0.6729, 0.9365], ["Sc", 0.3275, 0.1589, 0.8769], ["Sc", 0.8571, 0.5614, 0.93], ["N", 0.5212, 0.5238, 0.6419], ["O", 0.31, 0.6958, 0.6918], ["O", 0.1697, 0.5691, 0.7492], ["Nb", 0.1097, 0.9237, 0.7794], ["O", 0.3863, 0.0332, 0.8614], ["Nb", 0.9785, 0.6647, 0.8302], ["O", 0.5101, 0.025, 0.9619], ["N", 0.3395, 0.4156, 0.7497], ["O", 0.4924, 0.9842, 0.6417], ["Sc", 0.572, 0.0843, 0.8788], ["O", 0.6413, 0.3061, 0.6407], ["Sc", 0.655, 0.1689, 0.9393], ["O", 0.9525, 0.5365, 0.8024], ["Nb", 0.8337, 0.0466, 0.7691], ["O", 0.4848, 0.2633, 0.7407], ["O", 0.3742, 0.9736, 0.7467], ["O", 0.9929, 0.6684, 0.6897], ["O", 0.69, 0.5708, 0.7678], ["O", 0.5546, 0.6811, 0.6916], ["O", 0.9985, 0.4765, 0.6387], ["O", 0.8418, 0.6875, 0.6415], ["O", 0.6758, 0.5048, 0.6874], ["O", 0.3619, 0.7684, 0.797], ["O", 0.642, 0.3371, 0.9602], ["O", 0.4553, 0.7701, 0.7439], ["Sc", 0.5094, 0.9348, 0.7734], ["Sc", 0.3564, 0.8866, 0.8307], ["Nb", 0.1859, 0.2521, 0.7691], ["N", 0.1898, 0.0845, 0.7471], ["O", 0.247, 0.9511, 0.8029], ["N", 0.1217, 0.4454, 0.9009], ["Sc", 0.6515, 0.1465, 0.668], ["O", 0.8611, 0.8625, 0.6873], ["Nb", 0.1971, 0.1966, 0.6632], ["O", 0.3073, 0.9154, 0.6959], ["N", 0.8418, 0.1793, 0.958], ["O", 0.1837, 0.0376, 0.9089], ["O", 0.3941, 0.2858, 0.7931], ["O", 0.8833, 0.159, 0.8086], ["O", 0.842, 0.9143, 0.7428], ["O", 0.0794, 0.7799, 0.7521], ["Nb", 0.3834, 0.4015, 0.8294], ["Sc", 0.8976, 0.6084, 0.7675], ["O", 0.9741, 0.7455, 0.9094], ["O", 0.6975, 0.702, 0.8574], ["Sc", 0.6457, 0.832, 0.8796], ["O", 0.2109, 0.3617, 0.803], ["N", 0.5023, 0.1853, 0.6904], ["O", 0.506, 0.5137, 0.9606], ["O", 0.6886, 0.824, 0.639], ["Nb", 0.9962, 0.9152, 0.8971], ["O", 0.1423, 0.3333, 0.9589], ["Sc", 0.012, 0.0395, 0.7173], ["O", 0.3329, 0.3339, 0.9105], ["Sc", 0.6444, 0.8644, 0.7192], ["N", 0.8718, 0.4709, 0.7342], ["N", 0.691, 0.8933, 0.798], ["O", 0.5517, 0.0418, 0.8109], ["Sc", 0.6835, 0.6876, 0.8045], ["N", 0.1774, 0.821, 0.6414], ["O", 0.1178, 0.4387, 0.6926], ["Nb", 0.3279, 0.8297, 0.6605], ["N", 0.1572, 0.3331, 0.6406], ["O", 0.472, 0.565, 0.7968], ["O", 0.0155, 0.0027, 0.6397], ["O", 0.1559, 0.7339, 0.8431], ["N", 0.6939, 0.0451, 0.749], ["Sc", 0.0209, 0.088, 0.8356], ["N", 0.4851, 0.664, 0.9095], ["Nb", 0.842, 0.4946, 0.6966], ["Sc", 0.3382, 0.605, 0.7745], ["O", 0.054, 0.0616, 0.7945], ["O", 0.799, 0.6526, 0.9595], ["O", 0.6738, 0.0207, 0.911], ["O", 0.837, 0.3219, 0.6852], ["O", 0.3433, 0.6734, 0.6404], ["O", 0.9934, 0.02, 0.9611], ["O", 0.3394, 0.2122, 0.9601], ["Nb", 0.7108, 0.031, 0.8266], ["N", 0.9334, 0.7693, 0.8013], ["O", 0.7831, 0.8296, 0.9104], ["O", 0.0012, 0.1584, 0.6842], ["O", 0.8144, 0.9884, 0.8548], ["N", 0.8403, 0.3581, 0.9143], ["N", 0.8475, 0.5328, 0.8607], ["Nb", 0.4971, 0.4077, 0.7637], ["N", 0.3384, 0.1924, 0.64], ["O", 0.5403, 0.9057, 0.8569], ["N", 0.0167, 0.2169, 0.7495], ["O", 0.2243, 0.2148, 0.8469], ["N", 0.3528, 0.5144, 0.8553], ["N", 0.6478, 0.511, 0.9103], ["Nb", 0.0007, 0.3795, 0.9364], ["Sc", 0.1586, 0.1749, 0.937], ["Nb", 0.6669, 0.6627, 0.6623], ["O", 0.6072, 0.4975, 0.8249], ["Nb", 0.3161, 0.4948, 0.8947], ["O", 0.1606, 0.0331, 0.6912], ["Sc", 0.902, 0.3776, 0.8741], ["Nb", 0.4981, 0.3187, 0.6661], ["Sc", 0.3444, 0.5455, 0.6747], ["Sc", 0.0227, 0.3987, 0.7319], ["Nb", 0.3445, 0.0862, 0.7208]]}, "structure_after_r2scan": {"lattice_angstrom": [[9.567, 5.524, 0.0], [-9.567, 5.524, 0.0], [0.0, 0.0, 46.743]], "sites_fractional": [["Ga", 0.0009, 0.4977, 0.5997], ["Ga", 0.1686, 0.8302, 0.601], ["Ga", 0.0047, 0.9986, 0.6], ["Ga", 0.1682, 0.3317, 0.5999], ["Ga", 0.3341, 0.6631, 0.6004], ["Ga", 0.3351, 0.1659, 0.6003], ["Ga", 0.5011, 0.4983, 0.6008], ["Ga", 0.6677, 0.8286, 0.5995], ["Ga", 0.4991, 0.9968, 0.6007], ["Ga", 0.6648, 0.3299, 0.6017], ["Ga", 0.8353, 0.6668, 0.6011], ["Ga", 0.8341, 0.1652, 0.5994], ["N", 0.1677, 0.6634, 0.5865], ["N", 0.3347, 0.9984, 0.5868], ["N", 0.1683, 0.1657, 0.586], ["N", 0.335, 0.4985, 0.5866], ["N", 0.5014, 0.8316, 0.587], ["N", 0.502, 0.3331, 0.5865], ["N", 0.6685, 0.6637, 0.586], ["N", 0.8353, 0.9983, 0.5869], ["N", 0.6658, 0.1637, 0.5872], ["N", 0.8325, 0.4976, 0.5879], ["N", 0.0025, 0.8309, 0.5867], ["N", 0.0001, 0.3305, 0.5859], ["Ga", 0.1669, 0.6664, 0.5449], ["Ga", 0.3334, 0.9999, 0.545], ["Ga", 0.167, 0.1667, 0.5447], ["Ga", 0.3338, 0.4999, 0.5449], ["Ga", 0.5001, 0.8332, 0.545], ["Ga", 0.5004, 0.3336, 0.545], ["Ga", 0.6669, 0.6659, 0.5447], ["Ga", 0.8339, 0.9998, 0.5449], ["Ga", 0.6662, 0.1664, 0.5451], ["Ga", 0.8328, 0.4997, 0.5454], ["Ga", 0.0003, 0.8328, 0.545], ["Ga", 0.0003, 0.333, 0.5445], ["N", 0.0, 0.5, 0.531], ["N", 0.1667, 0.8333, 0.531], ["N", 0.0, 0.0, 0.531], ["N", 0.1667, 0.3333, 0.531], ["N", 0.3333, 0.6667, 0.531], ["N", 0.3333, 0.1667, 0.531], ["N", 0.5, 0.5, 0.531], ["N", 0.6667, 0.8333, 0.531], ["N", 0.5, 0.0, 0.531], ["N", 0.6667, 0.3333, 0.531], ["N", 0.8333, 0.6667, 0.531], ["N", 0.8333, 0.1667, 0.531], ["Ga", 0.0, 0.5, 0.4891], ["Ga", 0.1667, 0.8333, 0.4891], ["Ga", 0.0, 0.0, 0.4891], ["Ga", 0.1667, 0.3333, 0.4891], ["Ga", 0.3333, 0.6667, 0.4891], ["Ga", 0.3333, 0.1667, 0.4891], ["Ga", 0.5, 0.5, 0.4891], ["Ga", 0.6667, 0.8333, 0.4891], ["Ga", 0.5, 0.0, 0.4891], ["Ga", 0.6667, 0.3333, 0.4891], ["Ga", 0.8333, 0.6667, 0.4891], ["Ga", 0.8333, 0.1667, 0.4891], ["N", 0.1667, 0.6667, 0.4754], ["N", 0.3333, 1.0, 0.4754], ["N", 0.1667, 0.1667, 0.4754], ["N", 0.3333, 0.5, 0.4754], ["N", 0.5, 0.8333, 0.4754], ["N", 0.5, 0.3333, 0.4754], ["N", 0.6667, 0.6667, 0.4754], ["N", 0.8333, 1.0, 0.4754], ["N", 0.6667, 0.1667, 0.4754], ["N", 0.8333, 0.5, 0.4754], ["N", 0.0, 0.8333, 0.4754], ["N", 1.0, 0.3333, 0.4754], ["Ga", 0.1667, 0.6667, 0.4336], ["Ga", 0.3333, 1.0, 0.4336], ["Ga", 0.1667, 0.1667, 0.4336], ["Ga", 0.3333, 0.5, 0.4336], ["Ga", 0.5, 0.8333, 0.4336], ["Ga", 0.5, 0.3333, 0.4336], ["Ga", 0.6667, 0.6667, 0.4336], ["Ga", 0.8333, 1.0, 0.4336], ["Ga", 0.6667, 0.1667, 0.4336], ["Ga", 0.8333, 0.5, 0.4336], ["Ga", 0.0, 0.8333, 0.4336], ["Ga", 1.0, 0.3333, 0.4336], ["N", 0.0, 0.5, 0.4199], ["N", 0.1667, 0.8333, 0.4199], ["N", 0.0, 0.0, 0.4199], ["N", 0.1667, 0.3333, 0.4199], ["N", 0.3333, 0.6667, 0.4199], ["N", 0.3333, 0.1667, 0.4199], ["N", 0.5, 0.5, 0.4199], ["N", 0.6667, 0.8333, 0.4199], ["N", 0.5, 0.0, 0.4199], ["N", 0.6667, 0.3333, 0.4199], ["N", 0.8333, 0.6667, 0.4199], ["N", 0.8333, 0.1667, 0.4199], ["Ga", 0.0, 0.5, 0.378], ["Ga", 0.1667, 0.8333, 0.378], ["Ga", 0.0, 0.0, 0.378], ["Ga", 0.1667, 0.3333, 0.378], ["Ga", 0.3333, 0.6667, 0.378], ["Ga", 0.3333, 0.1667, 0.378], ["Ga", 0.5, 0.5, 0.378], ["Ga", 0.6667, 0.8333, 0.378], ["Ga", 0.5, 0.0, 0.378], ["Ga", 0.6667, 0.3333, 0.378], ["Ga", 0.8333, 0.6667, 0.378], ["Ga", 0.8333, 0.1667, 0.378], ["N", 0.1667, 0.6667, 0.3643], ["N", 0.3333, 1.0, 0.3643], ["N", 0.1667, 0.1667, 0.3643], ["N", 0.3333, 0.5, 0.3643], ["N", 0.5, 0.8333, 0.3643], ["N", 0.5, 0.3333, 0.3643], ["N", 0.6667, 0.6667, 0.3643], ["N", 0.8333, 1.0, 0.3643], ["N", 0.6667, 0.1667, 0.3643], ["N", 0.8333, 0.5, 0.3643], ["N", 0.0, 0.8333, 0.3643], ["N", 1.0, 0.3333, 0.3643], ["H", 0.3333, 1.0, 0.3425], ["H", 0.1667, 0.1667, 0.3425], ["H", 0.3333, 0.5, 0.3425], ["H", 0.5, 0.8333, 0.3425], ["H", 0.6667, 0.6667, 0.3425], ["H", 0.6667, 0.1667, 0.3425], ["H", 0.8333, 0.5, 0.3425], ["H", 0.0, 0.8333, 0.3425], ["H", 1.0, 0.3333, 0.3425], ["Ga", 0.9963, 0.5009, 0.9977], ["Ga", 0.1659, 0.8373, 0.0061], ["Ga", 0.9963, 0.0026, 0.9997], ["Ga", 0.1607, 0.332, 0.9979], ["Ga", 0.335, 0.6688, 0.0063], ["Ga", 0.3338, 0.1735, 0.9986], ["Ga", 0.5015, 0.5018, 0.9999], ["Ga", 0.6689, 0.8356, 0.9989], ["Ga", 0.5019, 0.004, 0.9992], ["Ga", 0.6643, 0.3357, 0.9997], ["Ga", 0.826, 0.6645, 0.998], ["Ga", 0.8345, 0.1693, 0.9984], ["N", 0.1663, 0.6688, 0.0135], ["N", 0.3329, 0.0048, 0.0132], ["N", 0.1658, 0.169, 0.0133], ["N", 0.3306, 0.4988, 0.0127], ["N", 0.5008, 0.8358, 0.0138], ["N", 0.4991, 0.3355, 0.014], ["N", 0.6648, 0.668, 0.0143], ["N", 0.8317, 0.0028, 0.0142], ["N", 0.6686, 0.1712, 0.0137], ["N", 0.8324, 0.5021, 0.0132], ["N", 0.996, 0.8325, 0.0128], ["N", 0.9998, 0.3376, 0.0134], ["Ga", 0.1648, 0.6651, 0.0566], ["Ga", 0.3354, 0.003, 0.0557], ["Ga", 0.1666, 0.1672, 0.0548], ["Ga", 0.3328, 0.4973, 0.0556], ["Ga", 0.5026, 0.8356, 0.0559], ["Ga", 0.5004, 0.3336, 0.0554], ["Ga", 0.6667, 0.667, 0.0553], ["Ga", 0.833, 0.001, 0.0552], ["Ga", 0.6685, 0.1684, 0.055], ["Ga", 0.8328, 0.5, 0.0548], ["Ga", 0.9968, 0.833, 0.0556], ["Ga", 0.9995, 0.3331, 0.0547], ["N", 0.0, 0.5, 0.0693], ["N", 0.1667, 0.8333, 0.0693], ["N", 0.0, 0.0, 0.0693], ["N", 0.1667, 0.3333, 0.0693], ["N", 0.3333, 0.6667, 0.0693], ["N", 0.3333, 0.1667, 0.0693], ["N", 0.5, 0.5, 0.0693], ["N", 0.6667, 0.8333, 0.0693], ["N", 0.5, 0.0, 0.0693], ["N", 0.6667, 0.3333, 0.0693], ["N", 0.8333, 0.6667, 0.0693], ["N", 0.8333, 0.1667, 0.0693], ["Ga", 0.0, 0.5, 0.1111], ["Ga", 0.1667, 0.8333, 0.1111], ["Ga", 0.0, 0.0, 0.1111], ["Ga", 0.1667, 0.3333, 0.1111], ["Ga", 0.3333, 0.6667, 0.1111], ["Ga", 0.3333, 0.1667, 0.1111], ["Ga", 0.5, 0.5, 0.1111], ["Ga", 0.6667, 0.8333, 0.1111], ["Ga", 0.5, 0.0, 0.1111], ["Ga", 0.6667, 0.3333, 0.1111], ["Ga", 0.8333, 0.6667, 0.1111], ["Ga", 0.8333, 0.1667, 0.1111], ["N", 0.1667, 0.6667, 0.1248], ["N", 0.3333, 1.0, 0.1248], ["N", 0.1667, 0.1667, 0.1248], ["N", 0.3333, 0.5, 0.1248], ["N", 0.5, 0.8333, 0.1248], ["N", 0.5, 0.3333, 0.1248], ["N", 0.6667, 0.6667, 0.1248], ["N", 0.8333, 1.0, 0.1248], ["N", 0.6667, 0.1667, 0.1248], ["N", 0.8333, 0.5, 0.1248], ["N", 0.0, 0.8333, 0.1248], ["N", 1.0, 0.3333, 0.1248], ["Ga", 0.1667, 0.6667, 0.1667], ["Ga", 0.3333, 1.0, 0.1667], ["Ga", 0.1667, 0.1667, 0.1667], ["Ga", 0.3333, 0.5, 0.1667], ["Ga", 0.5, 0.8333, 0.1667], ["Ga", 0.5, 0.3333, 0.1667], ["Ga", 0.6667, 0.6667, 0.1667], ["Ga", 0.8333, 1.0, 0.1667], ["Ga", 0.6667, 0.1667, 0.1667], ["Ga", 0.8333, 0.5, 0.1667], ["Ga", 0.0, 0.8333, 0.1667], ["Ga", 1.0, 0.3333, 0.1667], ["N", 0.0, 0.5, 0.1804], ["N", 0.1667, 0.8333, 0.1804], ["N", 0.0, 0.0, 0.1804], ["N", 0.1667, 0.3333, 0.1804], ["N", 0.3333, 0.6667, 0.1804], ["N", 0.3333, 0.1667, 0.1804], ["N", 0.5, 0.5, 0.1804], ["N", 0.6667, 0.8333, 0.1804], ["N", 0.5, 0.0, 0.1804], ["N", 0.6667, 0.3333, 0.1804], ["N", 0.8333, 0.6667, 0.1804], ["N", 0.8333, 0.1667, 0.1804], ["Ga", 0.0, 0.5, 0.2222], ["Ga", 0.1667, 0.8333, 0.2222], ["Ga", 0.0, 0.0, 0.2222], ["Ga", 0.1667, 0.3333, 0.2222], ["Ga", 0.3333, 0.6667, 0.2222], ["Ga", 0.3333, 0.1667, 0.2222], ["Ga", 0.5, 0.5, 0.2222], ["Ga", 0.6667, 0.8333, 0.2222], ["Ga", 0.5, 0.0, 0.2222], ["Ga", 0.6667, 0.3333, 0.2222], ["Ga", 0.8333, 0.6667, 0.2222], ["Ga", 0.8333, 0.1667, 0.2222], ["N", 0.1667, 0.6667, 0.2359], ["N", 0.3333, 1.0, 0.2359], ["N", 0.1667, 0.1667, 0.2359], ["N", 0.3333, 0.5, 0.2359], ["N", 0.5, 0.8333, 0.2359], ["N", 0.5, 0.3333, 0.2359], ["N", 0.6667, 0.6667, 0.2359], ["N", 0.8333, 1.0, 0.2359], ["N", 0.6667, 0.1667, 0.2359], ["N", 0.8333, 0.5, 0.2359], ["N", 0.0, 0.8333, 0.2359], ["N", 1.0, 0.3333, 0.2359], ["H", 0.3333, 1.0, 0.2578], ["H", 0.1667, 0.1667, 0.2578], ["H", 0.3333, 0.5, 0.2578], ["H", 0.5, 0.8333, 0.2578], ["H", 0.6667, 0.6667, 0.2578], ["H", 0.6667, 0.1667, 0.2578], ["H", 0.8333, 0.5, 0.2578], ["H", 0.0, 0.8333, 0.2578], ["H", 1.0, 0.3333, 0.2578], ["O", 0.8317, 0.1618, 0.6401], ["O", 0.7413, 0.1896, 0.8573], ["O", 0.6778, 0.9887, 0.6871], ["Nb", 0.0075, 0.3342, 0.6608], ["N", 0.9727, 0.0767, 0.9094], ["N", 0.5126, 0.1905, 0.9102], ["Sc", 0.0155, 0.8301, 0.6659], ["Nb", 0.5024, 0.3247, 0.9312], ["N", 0.3403, 0.3301, 0.6857], ["Sc", 0.8339, 0.9907, 0.6614], ["Sc", 0.264, 0.7485, 0.7291], ["N", 0.6802, 0.8293, 0.9594], ["Nb", 0.8208, 0.0074, 0.9355], ["Nb", 0.6645, 0.5073, 0.8657], ["N", 0.0058, 0.5181, 0.9578], ["O", 0.0243, 0.9156, 0.8588], ["O", 0.4786, 0.331, 0.8617], ["Nb", 0.6254, 0.6648, 0.936], ["Sc", 0.3214, 0.1449, 0.8768], ["Sc", 0.8543, 0.5499, 0.9305], ["N", 0.5196, 0.52, 0.6415], ["O", 0.3089, 0.6902, 0.6916], ["O", 0.1671, 0.5557, 0.7492], ["Nb", 0.1072, 0.9113, 0.7801], ["O", 0.382, 0.0191, 0.8618], ["Nb", 0.977, 0.6533, 0.8304], ["O", 0.5102, 0.0149, 0.9617], ["N", 0.3355, 0.4006, 0.7496], ["O", 0.4894, 0.9789, 0.6415], ["Sc", 0.5671, 0.0701, 0.8793], ["O", 0.6394, 0.3019, 0.641], ["Sc", 0.6549, 0.1615, 0.9395], ["O", 0.9519, 0.5273, 0.8023], ["Nb", 0.8275, 0.035, 0.7693], ["O", 0.4798, 0.2514, 0.7417], ["O", 0.3717, 0.9615, 0.7474], ["O", 0.9866, 0.6596, 0.6893], ["O", 0.6868, 0.5606, 0.7681], ["O", 0.551, 0.6753, 0.6912], ["O", 0.9972, 0.468, 0.6387], ["O", 0.8403, 0.6842, 0.641], ["O", 0.6731, 0.4996, 0.687], ["O", 0.3572, 0.7516, 0.7981], ["O", 0.6449, 0.3316, 0.9598], ["O", 0.4507, 0.757, 0.7444], ["Sc", 0.5053, 0.9192, 0.7744], ["Sc", 0.3506, 0.8684, 0.8319], ["Nb", 0.1813, 0.2416, 0.77], ["N", 0.1846, 0.0716, 0.7475], ["O", 0.2439, 0.9343, 0.8033], ["N", 0.1222, 0.4328, 0.9007], ["Sc", 0.6499, 0.1408, 0.6684], ["O", 0.8575, 0.8551, 0.6868], ["Nb", 0.1964, 0.1903, 0.6636], ["O", 0.3014, 0.9065, 0.6965], ["N", 0.8436, 0.1738, 0.9575], ["O", 0.1811, 0.0257, 0.9096], ["O", 0.3795, 0.2692, 0.7934], ["O", 0.8786, 0.1483, 0.8085], ["O", 0.8341, 0.9045, 0.742], ["O", 0.0757, 0.7688, 0.7525], ["Nb", 0.3827, 0.3884, 0.8295], ["Sc", 0.8939, 0.5976, 0.7678], ["O", 0.9714, 0.7321, 0.9096], ["O", 0.6937, 0.6873, 0.8555], ["Sc", 0.6428, 0.8145, 0.8782], ["O", 0.2073, 0.3617, 0.8022], ["N", 0.5002, 0.178, 0.6905], ["O", 0.5054, 0.5073, 0.9606], ["O", 0.6875, 0.8197, 0.6388], ["Nb", 0.9941, 0.9018, 0.8977], ["O", 0.1427, 0.3263, 0.9586], ["Sc", 0.0082, 0.033, 0.7177], ["O", 0.3298, 0.3202, 0.91], ["Sc", 0.6393, 0.8567, 0.7196], ["N", 0.8701, 0.4614, 0.7341], ["N", 0.6883, 0.882, 0.7981], ["O", 0.5469, 0.0272, 0.8115], ["Sc", 0.6818, 0.6752, 0.8051], ["N", 0.1768, 0.8189, 0.6413], ["O", 0.1175, 0.4317, 0.6928], ["Nb", 0.3256, 0.8267, 0.661], ["N", 0.1588, 0.3301, 0.6407], ["O", 0.4709, 0.5496, 0.7965], ["O", 0.015, 0.0002, 0.6396], ["O", 0.1521, 0.714, 0.8442], ["N", 0.6883, 0.036, 0.7496], ["Sc", 0.0154, 0.0734, 0.8363], ["N", 0.4826, 0.6523, 0.9099], ["Nb", 0.8381, 0.485, 0.6968], ["Sc", 0.3262, 0.5845, 0.7766], ["O", 0.0553, 0.0529, 0.7955], ["O", 0.7991, 0.6462, 0.9597], ["O", 0.6747, 0.0158, 0.9114], ["O", 0.8353, 0.3133, 0.6851], ["O", 0.3408, 0.6712, 0.6401], ["O", 0.993, 0.0123, 0.9611], ["O", 0.3373, 0.2034, 0.96], ["Nb", 0.7069, 0.0204, 0.8269], ["N", 0.9294, 0.7584, 0.8017], ["O", 0.7793, 0.817, 0.9095], ["O", 0.9987, 0.1535, 0.6841], ["O", 0.8102, 0.9735, 0.8547], ["N", 0.842, 0.351, 0.9138], ["N", 0.8413, 0.5189, 0.8596], ["Nb", 0.4919, 0.3972, 0.7648], ["N", 0.3364, 0.1871, 0.6402], ["O", 0.5375, 0.8923, 0.8572], ["N", 0.0128, 0.2019, 0.7491], ["O", 0.2197, 0.2049, 0.8468], ["N", 0.3581, 0.5055, 0.8556], ["N", 0.6462, 0.5016, 0.9101], ["Nb", 0.9999, 0.3715, 0.9363], ["Sc", 0.1564, 0.165, 0.9368], ["Nb", 0.6651, 0.6568, 0.6625], ["O", 0.6019, 0.4785, 0.8244], ["Nb", 0.3154, 0.4829, 0.8947], ["O", 0.1567, 0.0264, 0.6912], ["Sc", 0.8993, 0.3656, 0.8735], ["Nb", 0.4965, 0.3141, 0.6674], ["Sc", 0.3426, 0.542, 0.674], ["Sc", 0.0192, 0.3865, 0.7319], ["Nb", 0.3416, 0.0755, 0.7223]]}, "definitions": "The barrier for holes is the channel's valence edge less the insulator's, and that for electrons is the insulator's conduction edge less the channel's. By our own rule, the glass's valence edge passes over one filled level for every 20 anions, which in oxides usually puts it 0.2 to 0.7 eV under the highest, and with nitrogen can put it further. Its conduction edge passes over up to as many empty levels that are spread over fewer than ten atoms.", "notes_on_the_results": {"known_limit": "Against 12 measured cases on GaN and SiC, ten of this method's conduction edges were within about 0.8 eV, as often high as low. MgO's was about 3 eV too low, and that of an oxide of Al and Ti 1.5 eV too high. So a change in the barrier for electrons between insulators was no better than predicting none. "}, "run_times": ["r²SCAN and HSE06 on the channel's crystal (4 atoms): 11 s on 16 vCPUs (Intel Xeon).", "melt, quench and vibrations of the glass with PET-MAD, 6 runs (104 atoms): 2,026 to 2,110 s each on 4 vCPUs (AMD EPYC).", "r²SCAN relaxation of the glass in the DFT code, 6 runs (104 atoms): 178 to 397 s each on 16 vCPUs (AMD EPYC, Intel Xeon).", "levels of the glass in the DFT code, once with HSE06 and twice with dielectric-dependent PBE0, 6 runs (104 atoms): 234 to 403 s each on 16 vCPUs (AMD EPYC, Intel Xeon).", "melt and quench of the insulator on the channel with PET-MAD, 10 runs (291 atoms): 826 to 1,740 s each on 16 vCPUs (AMD EPYC, Intel Xeon).", "r²SCAN relaxation of the stack in the DFT code, 10 runs (381 atoms): 379 to 736 s each on 16 vCPUs (AMD EPYC, Intel Xeon)."]}